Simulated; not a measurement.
{"formula": "CeAg2S3", "space_group": "Cmmm", "property": "spin–orbit splittings at the band edges", "method": {"name": "r²SCAN with spin–orbit coupling", "program": "dft", "known_error": "In our tests on 11 semiconductors with no atom heavier than tellurium, r²SCAN's split-off energies were typically 5% under the measured ones (in Carrier and Wei, arXiv:cond-mat/0403409), while its gaps are usually too narrow, and its spin splittings have had only one test against measurement (Sakano et al., arXiv:1205.3005)."}, "notes": ["The bands, and so the gap, were made self-consistent with spin–orbit coupling, with no atom moved.", "The remaining notes are on the crystal's structure and ground state.", "r²SCAN leaves the 4f electron of trivalent Ce at the Fermi level, which can make an insulator a metal. A partly filled 4f shell has several states in r²SCAN, and a calculation can end in one that is up to 0.1 eV per atom above the lowest.", "r²SCAN puts Cu's and Ag's filled d levels too high, so such a compound's gap is typically 0.6 to 1.1 eV too narrow, and can close."], "values": {"r²SCAN_gap_without_the_coupling_eV": 0.08, "r²SCAN_gap_with_the_coupling_eV": 0.0}, "structure": {"cell": {"a": 5.507, "b": 11.962, "c": 4.19}, "sites": [["Ag", "4i", 0, 0.1357, 0], ["Ce", "2c", 0.5, 0, 0.5], ["S", "2d", 0, 0, 0.5], ["S", "4i", 0, 0.3514, 0]], "relaxed_in": "r²SCAN", "starting_structure": "a calculated one, made by putting other elements into a structure from the Materials Project or the Crystallography Open Database and relaxing it with the learned potential PET-OMat"}, "ground_state": {"method": "r²SCAN", "program": "dft", "energy_above_hull_meV_per_atom": 25, "magnetic_order": "none"}, "notes_on_the_results": {"notes": ["With the coupling any gap is under 0.05 eV in this functional, so there are no band edges to tell of.", "HSE06 with the coupling keeps a gap, of 0.59 eV."]}, "run_times": {"this_property": ["r²SCAN+SOC single point with band energies (6 atoms, 120 k-points, with a search for the band edges over many further k-points): 19 s on 16 vCPUs (Intel Xeon)."]}}